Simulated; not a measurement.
{"formula": "MoO2F", "space_group": "Cm", "property": "lattice thermal conductivity", "of": {"temperature_K": 300}, "method": {"name": "harmonic phonons by finite displacements in r²SCAN+U", "program": "Our DFT code for the forces and phonopy 4.13 for the interpolation, with our own scripts for the force constants and sums", "known_error": "In our tests of r²SCAN, 11 of 136 crystals with a measured structure had an imaginary mode, and in 7 crystals whose lowest mode was at 20i to 73i cm⁻¹, VASP's lay within 9 cm⁻¹ of it."}, "notes": ["The electrons are smeared by 0.15 eV, which weakens any anomaly that comes from the Fermi surface.", "r²SCAN can invent an imaginary mode in a magnetic metal: in our test it gave a stable ferromagnet (hcp Co) a large one, in two programs.", "The k-points can move a metal's low modes far: in our tests a denser mesh raised one by half in one metal, and made a large imaginary one real in another.", "The spectrum is that of this magnetic state, and weak moments that the real metal lacks could hide an instability.", "Wavevectors q are in the reciprocal axes of the conventional cell.", "The remaining notes are on the crystal's structure and ground state.", "r²SCAN+U can choose the wrong magnetic order, or give one to a crystal that really has none.", "With a U, an order of the d orbitals can distort a crystal far more than it really does."], "caution": "Some of these results are doubtful; see the notes after them.", "values": {"conductivity_W_per_m_K": null}, "structure": {"cell": {"a": 7.854, "b": 7.507, "c": 5.557, "beta": 134.85}, "sites": [["Mo", "2a", 0, 0, 0], ["Mo", "2a", 0.4994, 0, 0.9425], ["O", "2a", 0.2462, 0, 0.4909], ["O", "2a", 0.7399, 0, 0.9691], ["O", "4b", 0.4997, 0.25, 0.9775], ["F", "2a", 0.2679, 0, 0.0083], ["F", "2a", 0.7511, 0, 0.4737]], "relaxed_in": "r²SCAN+U (U = 2.7 eV on Mo)", "starting_structure": "a calculated one from the Alexandria database"}, "ground_state": {"method": "r²SCAN+U", "program": "our DFT code", "energy_above_hull_meV_per_atom": 0, "magnetic_order": "antiferromagnetic"}, "notes_on_the_results": {"notes": ["No conductivity was calculated, since the Boltzmann equation needs every phonon to be real.", "The imaginary modes weren't calculated again with more k-points, although too few can make one where the bands are steep.", "There are imaginary modes at 4 of the 6 wavevectors that were calculated. The lowest calculated mode is 732i cm⁻¹ at q = (1/2, 1/2, 0). It has 80% of its kinetic energy on O and 18% on Mo. O moves furthest. So the crystal, as calculated, would distort at 0 K. But the noise in the force constants is put at 0.16 eV/Å², far above the usual. With a Hubbard U that can mean that the slightest shifts rearrange the electrons, so that the forces aren't proportional to them. The size of that frequency then means little.", "With a Hubbard U, so large an imaginary mode, beside unusually noisy force constants, probably means that the electrons' calculated state is itself unstable, or nearly so, to an order of charges or orbitals that its cell or symmetry leaves out. It then doesn't show that the real crystal distorts. So none of its frequencies counts as a value.", "Its d or f orbitals are ordered, and how its modes split depends on which of their states the search found.", "The remaining notes are on the crystal's structure and ground state.", "The crystal's relaxation began in space group Ima2 with 8 atoms in the primitive cell, and didn't keep that symmetry.", "Against the structure on which the magnetic orders were first compared, the lowest one's relaxation shifts atoms by up to 0.11 Å.", "The crystal comes out as a metal with its U, which suits insulators: a U favours moments, and an order of charges or orbitals that would open a gap can be missed."]}, "run_times": {"this_property": ["Our DFT code, r²SCAN+U single point, 126 runs (spin-polarised): from 41 s (16 atoms, 480 k-points) to 3.1 min (32 atoms, 240 k-points) on 16 vCPUs, summing to 3.8 h.", "phonopy, phonon spectrum and thermal properties from given force constants (8 atoms): 3 s on 4 vCPUs (AMD EPYC).", "phonopy, phonon density of states from given force constants (8 atoms): 2 s on 4 vCPUs (AMD EPYC).", "Together these used 60 vCPU-hours."]}}